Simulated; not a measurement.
{"formula": "Cs2CeSc2Se6", "space_group": "C2/m", "property": "relaxed structure and formation energy", "method": {"name": "r²SCAN+rVV10", "program": "dft", "known_error": "On compounds with a large volume per atom in our tests, it missed measured formation enthalpies by 0.06 eV per atom and volumes by 1.7% on average. Its competing phases and elements may have used any of our builds. Put on one zero, their energies agreed within 0.13 meV per atom in nine of ten, but about one magnetic run in fifty ended in another state."}, "notes": ["A learned potential took the relaxation's first steps, and DFT finished it. No distortion of lower symmetry was looked for, except any that an order of spins or orbitals brings, so the crystal may be unstable against one.", "The hull is built from a list of measured and predicted phases of these elements, in the same method. Most of those were relaxed by a learned potential and then loosely by DFT, which in a few left the potential's cell as it was.", "In our tests the cohesive energies of 22 transition metals missed by 0.4 eV per atom on average, and a compound carries its elements' errors in proportion.", "A label such as Se1 counts that element's sites, in the structure's order.", "The formation energy is relative to bcc Cs, fcc Ce, hcp Sc (ferromagnetic in r²SCAN+rVV10, unlike the real metal; the moments lower that metal by about 40 meV per Sc atom) and trigonal Se.", "Our list of phases has no other structure of this formula, so none was compared.", "r²SCAN leaves the 4f electron of trivalent Ce at the Fermi level, which can make an insulator a metal. A partly filled 4f shell has several states in r²SCAN, and a calculation can end in one that is up to 0.1 eV per atom above the lowest."], "caution": "Some of these results are doubtful; see the notes after them.", "values": {"formation_energy_eV_per_atom": -1.874, "energy_above_hull_meV_per_atom": 17, "cohesive_energy_eV_per_atom": 4.65, "band_gap_eV": 1.06, "gap_is_direct": true, "least_direct_gap_eV": 1.06, "density_g_per_cm3": 4.55, "volume_Å3_per_atom": 32.2, "magnetic_order": "none", "dimensions_of_bonding": 3, "is_polar": false, "nearest_neighbours_Å": {"Sc–Se": 2.73, "Ce–Se": 2.84, "Cs–Se": 3.54}, "neighbours": {"Cs": "6 Se (2 at 3.54 and 4 at 3.59 Å)", "Ce": "6 Se (4 at 2.84 and 2 at 2.85 Å) [CeSe₆ octahedron, angles 86 to 94°]", "Sc": "6 Se (2 at 2.73 and 4 at 2.74 Å) [ScSe₆ octahedron, angles 85 to 93°]", "Se1": "2 Sc at 2.74 Å, 1 Ce at 2.85 Å and 2 Cs at 3.59 Å", "Se2": "2 Sc at 2.73 and 2.74 Å, 1 Ce at 2.84 Å and 2 Cs at 3.54 and 3.59 Å"}, "shortest_distances_of_other_pairs_Å": {"Cs–Cs": 3.98}, "lowest_mixture_of_other_formulas": [{"formula": "CsSc3Se5", "space_group": "Pnma", "share_of_atoms": 0.327, "formation_energy_eV_per_atom": -1.97, "structure_is_by_analogy": true}, {"formula": "CsScSe2", "space_group": "P6_3/mmc", "share_of_atoms": 0.291, "formation_energy_eV_per_atom": -1.867, "structure_is_from": "Alexandria"}, {"formula": "CsCeSe2", "space_group": "R-3m", "share_of_atoms": 0.218, "formation_energy_eV_per_atom": -2.023, "structure_is_by_analogy": true}, {"formula": "CsCe2Se6", "space_group": "Immm", "share_of_atoms": 0.164, "formation_energy_eV_per_atom": -1.599, "structure_is_by_analogy": true}], "energy_above_that_mixture_meV_per_atom": 17}, "structure": {"cell": {"a": 6.934, "b": 12.087, "c": 8.755, "beta": 105.1}, "sites": [["Cs", "4g", 0, 0.1648, 0], ["Ce", "2c", 0, 0, 0.5], ["Sc", "4h", 0, 0.3331, 0.5], ["Se", "4i", 0.2886, 0, 0.3204], ["Se", "8j", 0.2317, 0.1723, 0.6787]], "relaxed_in": "r²SCAN+rVV10", "before_relaxation": {"source": "a calculated one from the Alexandria database", "space_group": "C2/m", "cell": {"a": 7.005, "b": 12.217, "c": 8.864, "beta": 105.19}, "sites": [["Cs", "4g", 0, 0.1649, 0], ["Ce", "2c", 0, 0, 0.5], ["Sc", "4h", 0, 0.3329, 0.5], ["Se", "4i", 0.2883, 0, 0.3225], ["Se", "8j", 0.2312, 0.1724, 0.6772]]}}, "notes_on_the_results": {"notes": ["Through its 6 Se, Ce shares edges with 6 Sc. Through its 6 Se, Sc shares edges with 3 Ce and 3 Sc. That count leaves out Cs.", "The relaxed crystal is itself among the listed phases, one from Alexandria.", "No moments survive from a start with parallel spins.", "The band gap is direct, at Γ. The conduction bands are as low at the zone-boundary point k = (0.5, 0.5, −0.5), to within 0.01 eV. Here k is in the reciprocal axes of the conventional cell.", "At its size, the gap in r²SCAN+rVV10 is typically 20 to 40% too narrow, by our tests, and can be under half the real one.", "Its Ce comes out tetravalent, with no moment, which is doubtful in a compound without N, O, F or Cl: in our tests Ce was trivalent in all 30 such compounds that had a gap and a measured structure, though most of their formulas ask for that. So the real crystal, if it exists, may have moments on Ce, and then a narrower gap or none, whatever the method's usual error."]}, "run_times": {"relaxation_and_ground_state": ["The learned potential PET-MAD, first guess at the structure, which DFT may not use (11 atoms): 12 s on 4 vCPUs (Intel Xeon).", "r²SCAN+rVV10 single point (11 atoms, 30 k-points, spin-polarised): 34 s on 4 vCPUs (Intel Xeon).", "r²SCAN+rVV10 single point (11 atoms, 108 k-points): 16 s on 16 vCPUs (Intel Xeon).", "r²SCAN+rVV10 relaxation (11 atoms, 60 k-points, 5 steps): 31 s on 16 vCPUs (Intel Xeon).", "r²SCAN+rVV10 single point with band energies, 2 runs (11 atoms, 30 k-points): 11 s (bands at 77 k-points) and 11 s (bands at 46 k-points) on 16 vCPUs (Intel Xeon).", "Together these used 21 vCPU-minutes."]}}